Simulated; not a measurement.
{"formula": "Ca5Ga2As6", "space_group": "Pbam", "property": "self-trapping of a carrier as a small polaron", "of": {"carrier": "electron"}, "method": {"name": "r²SCAN supercell at one k-point, searched from several distortions in PBEsol, with the carrier's self-interaction avoided by taking its energy from an orbital of the distorted, neutral cell and its forces from a run with a twentieth of it, and corrected for the cell's size", "program": "VASP 6.6.1, with our DFT code for the permittivities, and pydefect 0.10.1 for the correction", "known_error": "In 34 cases in oxides and halides, of which only three were free holes, it agreed with measurement on whether a carrier traps itself."}, "notes": ["A starting distortion around a single atom was calculated for Ga and Ca, and for no other element."], "caution": "The crystal's structure or ground state is in some doubt; see the notes after the results.", "structure": {"cell": {"a": 11.38, "b": 13.171, "c": 4.144}, "sites": [["Ca", "2a", 0, 0, 0], ["Ca", "4g", 0.0888, 0.2518, 0], ["Ca", "4g", 0.175, 0.5145, 0], ["Ga", "4h", 0.1723, 0.7121, 0.5], ["As", "4g", 0.1613, 0.8185, 0], ["As", "4h", 0.019, 0.407, 0.5], ["As", "4h", 0.1561, 0.0976, 0.5]], "relaxed_in": "r²SCAN", "starting_structure": "a measured one from the Crystallography Open Database"}, "values": {"trapping_energy_eV": 0.0}, "ground_state": {"method": "r²SCAN", "program": "our DFT code", "energy_above_hull_meV_per_atom": 0, "magnetic_order": "none"}, "notes_on_the_results": {"notes": ["The supercell has 78 atoms, and its images lie 11.4 Å apart. In that cell, at one mean-value k-point, away from Γ, VASP relaxed three starting distortions with PBEsol, and then with r²SCAN the lowest that stayed localised. In r²SCAN, at that k-point, the undistorted cell's lowest empty orbital is 50% on As, 29% on Ca and 21% on Ga, counting only what lies within spheres about the atoms, which would miss much of it if it is s-like. The electron's level is the energy of the lowest empty orbital of the distorted, neutral cell.", "A localised electron is only metastable, and costs 0.06 eV more than a free one at the conduction-band bottom. So the trapping energy is given as 0, though that cost is within this method's error. Its level lies 0.40 eV below that edge, and the distortion costs 0.46 eV.", "The carrier is shared by two As that were already bonded, and hold 25% of its orbital each. Their bond lengthens from 2.49 to 2.78 Å. The first As's bond to Ga, of 2.68 Å, shortens by 0.14 Å, and its 6 bonds to Ca, of 3.02 to 3.21 Å, change by between −0.10 and +0.04 Å.", "These energies already include pydefect's correction for the cell's small size, mostly for the ions' polarisation beyond it. It lowers the electron's energy by 0.08 eV and deepens its level by 0.15 eV, but those parts depend on the supercell, and only the totals belong to the crystal. The correction uses a high-frequency permittivity of 9.0 to 10.1 by axis, and a static permittivity of 15.6 to 19.2 by axis, from our DFT code's perturbation theory with r²SCAN. That functional gives this crystal a direct gap of only 0.39 eV, so the permittivity is a rough one, from a coarse k-mesh that avoids the points of high symmetry.", "The remaining notes are on the crystal's structure and ground state.", "In r²SCAN, a gap as narrow as this crystal's is often half the real one, or less."]}, "run_times": {"this_property": ["Our DFT code, r²SCAN single point (26 atoms, 20 k-points): 24 s on 4 vCPUs (AMD EPYC).", "Our DFT code, r²SCAN DFPT permittivity and Born charges with their ground state (26 atoms, 12 k-points): 6.8 min on 16 vCPUs (AMD EPYC).", "Our DFT code, r²SCAN DFPT Γ-point phonons with their ground state (26 atoms, 12 k-points): 34 min on 16 vCPUs (AMD EPYC).", "pydefect, finite-size charge corrections, 4 runs: 3 to 5 s each on 4 vCPUs (AMD EPYC), summing to 15 s."]}}